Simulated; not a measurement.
{"formula": "La2MgTiO6", "space_group": "P2_1/c", "property": "point defect", "of": {"defect": "La on Mg's site"}, "method": {"name": "DD-RSH-CAM supercell at one k-point, with the atoms held where r²SCAN left them after a search in PBEsol, and corrected for its size", "program": "VASP 6.6.1, with our DFT code for the band gap and the permittivities, and pydefect 0.10.1 for the correction", "known_error": "This sort of defect wasn't checked systematically, but donors' levels deeper than 0.1 eV were 0.4 eV from measured ones on average, and anion vacancies' 0.2 eV."}, "notes": ["Charges from +1 to −1 were calculated, in a supercell of 80 atoms whose images lie 11.1 Å apart. There, at one mean-value k-point, away from Γ, VASP relaxed ten defect structures with PBEsol, and then, with r²SCAN, the best at each charge that the defect held. A relaxation stops, often at its first step in the second functional, once it is predicted to gain under 4 meV more in the first or 8 meV in the second, and that gain is counted. One that runs out of steps may have up to 50 meV left. The size correction (after Kumagai and Oba) uses a static permittivity of 30 to 33 by axis.", "Only the nearest neighbours are listed, so longer bonds may be left out.", "The remaining notes are on the crystal's structure and ground state.", "In a wide-gap oxide of Ti, V, Nb, Ta, Mo or W, the gap in r²SCAN is typically 0 to 15% below the measured edge of absorption, by our tests."], "caution": "Some of these results are doubtful; see the notes after them.", "structure": {"cell": {"a": 5.559, "b": 5.587, "c": 9.624, "beta": 125.19}, "sites": [["La", "4e", 0.2562, 0.032, 0.7495], ["Mg", "2a", 0, 0, 0], ["Ti", "2d", 0.5, 0, 0.5], ["O", "4e", 0.1795, 0.0172, 0.257], ["O", "4e", 0.2635, 0.7087, 0.0404], ["O", "4e", 0.3341, 0.2212, 0.0421]], "relaxed_in": "r²SCAN", "starting_structure": "a measured one from the Crystallography Open Database"}, "values": {"host_band_gap_eV": 6.23, "stable_charges": null, "transition_levels": [{"charges": "+1/0", "above_valence_band_eV": null, "below_conduction_band_eV": null}]}, "ground_state": {"method": "r²SCAN", "program": "our DFT code", "energy_above_hull_meV_per_atom": 0, "magnetic_order": "none"}, "notes_on_the_results": {"notes": ["VASP then ran DD-RSH-CAM on two of the defect's structures and on the perfect cell, with the atoms held. Those are the states that were stable in r²SCAN or might become so, with any other spin that lay lowest in PBEsol but that neither of the two could hold, and the hybrid hasn't tested any other charge. The valence-band top is the perfect cell's highest level, moved by r²SCAN's step from its k-point to the true top, and the gap of 6.2 eV is DD-RSH-CAM's by our DFT code. DD-RSH-CAM's share of exact exchange falls from 100% at short range to 21% at long range, which is the inverse of the crystal's electronic permittivity, and is half way between at 0.3 Å. Where a band edge is made of d levels whose shell isn't full, DD-RSH-CAM's gap can be far too wide: by 1 to 3 eV in the monoxides from MnO to NiO (Liu et al., 2020, J. Phys.: Condens. Matter 32, 015502). In our tests it is 0.7 eV too wide in TiO₂, whose shell is empty, and in LiCoO₂, whose cobalt has no moment, it is 6.5 eV where HSE06 gives 4.2.", "The study in r²SCAN has these doubts. An electron traps itself beside it by 0.66 eV, and in the perfect crystal by 0.62 eV, so the defect hardly binds it, and the energy and levels at a charge of 0 aren't counted. The hybrid ran only on its structures, so a level beside a charge of 0 isn't settled here either.", "As the Fermi level rises through the gap, the defect's charge seems to go from +1 to 0. (+1/0) isn't settled, and came out 4.79 eV above the valence-band top and 1.45 eV below the conduction-band bottom. No negative state was found to be stable in the gap (but no starting structure put a second electron into the first one's distortion).", "Counting from the valence-band top, the study from r²SCAN's energies, in HSE06's gap of 4.9 eV, has (+1/0) at 4.28 eV. That puts (+1/0) 0.66 eV below HSE06's conduction-band bottom. That study's energy at a charge of 0 isn't plain r²SCAN's, whose self-interaction tends to spread a carrier. The trapped electron's energy is taken from its orbital, as calculated in the same structure without that carrier. Not all of that study's levels are settled.", "At a charge of +1, it has 6 O at 2.27 to 2.29 Å, where Mg had 6 O at 2.07 Å. At a charge of 0, with one unpaired electron and 93% of the atoms' spin on one Ti, it has 6 O at 2.26 to 2.29 Å, where Mg had 6 O at 2.07 Å.", "With self-interaction taken out, the study in r²SCAN traps an electron 0.66 eV from the conduction-band bottom, at a charge of 0. Methods can differ by half an eV or more on such a carrier, even on one structure.", "Where La has a partly filled d or f shell, its levels are less sure, since its structures and spins come from semilocal functionals, and a hybrid too can misplace such a shell. At a charge of −1 the extra electrons spread widely from each of the search's usual starting structures that settled in PBEsol, whose conduction band lies too low. A DX centre isn't ruled out."]}, "run_times": {"this_property": ["Our DFT code, r²SCAN DFPT permittivity and Born charges with their ground state (20 atoms, 36 k-points, further k-points of its own for the field's response): 30 s on 16 vCPUs (AMD EPYC).", "Our DFT code, RPA@r²SCAN dielectric matrix at one q-point with its ground state (20 atoms, 2 k-points, 1,019 empty bands, 150 eV screening cutoff): 25 s on 16 vCPUs (AMD EPYC).", "Our DFT code, DD-RSH-CAM single point (20 atoms, 24 k-points): 81 s on 16 vCPUs (AMD EPYC).", "Our DFT code, DD-RSH-CAM's screened stand-in single point with band energies (20 atoms, 24 k-points, bands at 3 k-points): 1.8 min on 16 vCPUs (AMD EPYC).", "Our DFT code, r²SCAN single point (20 atoms, 36 k-points): 18 s on 4 vCPUs (AMD EPYC).", "Our DFT code, HSE06 single point with band energies (20 atoms, 24 k-points, bands at 3 k-points): 62 s on 16 vCPUs (AMD EPYC).", "Our DFT code, r²SCAN single point with band energies (20 atoms, 72 k-points, bands at 4 k-points): 31 s on 4 vCPUs (AMD EPYC).", "Our DFT code, r²SCAN DFPT Γ-point phonons, permittivity and Born charges with their ground state (20 atoms, 36 k-points, further k-points of its own for the field's response): 52 s on 16 vCPUs (AMD EPYC).", "pydefect, finite-size charge corrections, 15 runs: 2 to 4 s each on 4 vCPUs (AMD EPYC), summing to 40 s.", "Its runs, timed or not, include those on the perfect crystal, and the semilocal search for the defect's structures."]}}